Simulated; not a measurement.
{"formula": "CeOBr", "space_group": "P4/nmm", "property": "magnetic ground state among collinear orders", "method": {"name": "r²SCAN+rVV10", "program": "dft", "known_error": "On compounds of Ce, Yb and the actinides in our tests, it told rightly whether a magnet has a net moment or is an antiferromagnet in 29 of 41, and gave moments to 30 of 43 that have no magnetic order. Its competing phases and elements may have used any of our builds. Put on one zero, their energies agreed within 0.13 meV per atom in nine of ten, but about one magnetic run in fifty ended in another state."}, "notes": ["The moments are spins alone, and a site's is that within a sphere whose radius is about 0.4 of its atom's shortest bond.", "r²SCAN leaves the 4f electron of trivalent Ce at the Fermi level, which can make an insulator a metal. A partly filled 4f shell has several states in r²SCAN, and a calculation can end in one that is up to 0.1 eV per atom above the lowest.", "Beside the open 4f shell of trivalent Ce, Eu or Yb, the gap in r²SCAN+rVV10 usually opens at the 4f levels, and was 4 to 8 times too narrow in our tests on five oxides.", "The moment on Ce is the spin alone, without the orbital moment, which opposes the spin and is usually larger."], "caution": "Some of these results are doubtful; see the notes after them.", "values": {"magnetic_order": "ferromagnetic", "kind_of_order_is_decided_in_this_method": false, "net_moment_μB_per_formula_unit": 1.0, "magnetisation_T": 0.19, "site_moments_μB": {"Ce": 0.94}, "list_of_orders_from_another_structure_or_filling": [{"order": "spins opposed in half of the Ce–Ce pairs at 3.73 Å, half at 5.83 Å and none at 7.42 Å", "energy_meV_per_magnetic_atom": -238}, {"order": "spins opposed in half of the Ce–Ce pairs at 3.73 Å, half at 5.83 Å and all at 7.42 Å", "energy_meV_per_magnetic_atom": -238}, {"order": "parallel spins", "energy_meV_per_magnetic_atom": 0}, {"order": "spins opposed in none of the Ce–Ce pairs at 3.73 Å and all at 5.83 Å", "energy_meV_per_magnetic_atom": 0.4}, {"order": "spins opposed in all of the Ce–Ce pairs at 3.73 Å and none at 5.83 Å", "energy_meV_per_magnetic_atom": 54}]}, "structure": {"origin_choice": 2, "cell": {"a": 4.093, "c": 7.401}, "sites": [["Ce", "2c", 0.25, 0.25, 0.16], ["O", "2a", 0.75, 0.25, 0], ["Br", "2c", 0.25, 0.25, 0.6392]], "relaxed_in": "r²SCAN+rVV10", "starting_structure": "a calculated one from the Materials Project"}, "ground_state": {"method": "r²SCAN+rVV10", "program": "dft", "energy_above_hull_meV_per_atom": 0}, "notes_on_the_results": {"notes": ["Opposed spins lay about as low or lower in the rougher runs, and that order may not have been relaxed in the structure by which parallel spins then gained, so the kind of order isn't decided.", "By their coarse meshes of k-points, the list's energies can be several meV off.", "The crystal's strongest bonds, judged by their lengths, formed layers before its relaxation, and now form a three-dimensional network.", "Learned potentials relaxed some other structures of this formula and put them higher, and DFT didn't calculate them, so one may still be lower.", "This is the lowest state found from 18 collinear starts. The list's distances and energies, per Ce, are from rougher runs with fewer k-points, on the structure to which parallel spins first relaxed. With the two compared states relaxed and with the full k-points, the best other state lies 1.4 meV per Ce higher. The list leaves out further states, from −166 up. In the list, the states at 0, +0.4 and +54 are metals.", "Parallel spins gain 240 meV per Ce on leaving the crystal's symmetry, under which the electrons share a degenerate level's orbitals equally. That comes from filling some of those orbitals rather than others, together with the distortion, and mostly from the filling if the atoms hardly move.", "Spin–orbit coupling, which the search of orders leaves out, splits an f shell's levels by itself, so the real crystal may gain nothing by distorting.", "A distortion to a lower symmetry strains the crystal by up to 0.2% and shifts atoms by up to 0.02 Å, which is averaged out in the structure that is given.", "The list is from before parallel spins gained 240 meV per Ce, so its differences hold much of that gain, and aren't couplings of the spins."]}}